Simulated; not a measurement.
{"defect": "In in place of Al", "place": "0.4 Å into the amorphous Al₂O₃ from interface 1, the upper As-terminated (001) face of In₀.₅Ga₀.₅As under Al₂O₃", "stack": "Al₂O₃ on As-terminated In₀.₅Ga₀.₅As(001)", "series": ["In on the Al site of amorphous Al₂O₃ in a stack of Al₂O₃ on As-terminated In₀.₅Ga₀.₅As(001), by its depth at interface 1, the upper As-terminated (001) face of In₀.₅Ga₀.₅As under Al₂O₃"], "model": "The clean cell has 247 atoms and is 11.8 × 11.7 Å in the plane. It repeats 20 Å of In₀.₅Ga₀.₅As and 12 Å of amorphous Al₂O₃, with no vacuum. The cell is a periodic stack of 20 Å of In₀.₅Ga₀.₅As(001), at its own r²SCAN lattice in the plane, and 12 Å of amorphous Al₂O₃, of about 3.2 g/cm³. The alloy is ordered, with In and Ga in alternate planes that are normal to the interface. The channel's two faces have 13 As–Al and 4 As–H bonds, and 4 As–As between their own atoms. The film has just enough oxygen to close every shell. The learned potentials NEP89 and PET-MAD melted the film and cooled it over about 110 ps, with restraints that kept the faces' chosen bonds, the layers and a small dipole, and kept it from crystallising. It was chosen from several such quenches for a clean gap and a weak field in the channel, in r²SCAN. r²SCAN made and undid 12 defects in it, to let it settle, and relaxed its atoms and its period. A real interface has many local structures, and this is only one model. Its faces' As was allowed to bond to the film's metal but not to O, which sets a large dipole. Seven As atoms there are threefold. In HSE06 the film's bands, and probably its defects' levels with them, lie 1.7 eV lower against the channel than on a cation-terminated (001) face, and the barrier for electrons is 1.1 eV in place of 2.8. Measured barriers are nearer the latter.", "method": "Plane-wave PAW DFT in our DFT code, with waves that fade out about a cutoff of 510 eV and end at 561, the one k-point (¼, ¼, ¼) and 0.01 eV of Gaussian smearing. The meta-GGA r²SCAN and the screened hybrid HSE06 each relaxed all the atoms, at a fixed lattice. The learned potential PET-MAD, which knows no charge, relaxed 90 starts near this site and proposed 28 forms. Rough neutral single points, and then the relaxed states' orbitals, suggested which charges could be stable with the Fermi level between about -1.6 and 1.4 eV on HSE06's scale below. No charge past ±4 was tried, nor past ±2 in a cell that differs from the clean one only by an O atom or an added H. r²SCAN relaxed the likeliest forms, and some that were built by rule, with the charge 0, −1 or −2. In each charge that it held, it also relaxed any new form among the lowest two that another learned potential found from those forms and 32 or more distortions. That search had two rounds, whose starts and forms are counted together, repeats included. The second had more and other distortions, and handed up to twice as many forms to r²SCAN. HSE06 relaxed the lowest of them and further starts, with the charge 0, −1 or −2. Each charge's lowest state was then solved again, in every functional, with a free spin and a search for lower electronic states. A charge counts only if it stays at the defect. Its periodic images are removed by this study's own solution of Komsa and Pasquarello's model, with a Gaussian charge and a fitted dipole between layers of calculated permittivity, lined up at the far atoms. As a check, HSE06 relaxed each state again in a cell of twice the area, without that search. A layer's band edges are calculated apart, in the same functional on a k-mesh, and lined up by the potential at its inner atoms. They are the bulk material's, and lack a thin layer's confinement, though a monolayer's are those of the lone sheet. A crystal's have r²SCAN's shift from spin–orbit coupling, which nothing else has, and a glass's lie in the tails of its bands. No energy has vibrations or temperature.", "known_errors": "Against 10 measured levels of dangling bonds at Si and SiC under SiO₂, HSE06 was 0.58 eV off on average (28% of the gap). That failed our check, as it did no better between like cases than predicting no change. On Si its +1/0 levels were on average 0.31 eV too low (28%), and its 0/−1 levels 0.13 eV too high (12%). On SiC those of a C adatom over a second-layer C, which may not be the measured centre, were 2.01 eV too high (62%). Against 46 measured levels of main-group defects in bulk crystals, placed in the middle of such stacks' channels, HSE06 gave a value for 43, and was 0.13 eV off on average (7% of the gap). That missed our marks, but beat predicting no change between like cases. Against 24 measured levels of transition metals placed likewise, HSE06 was 0.18 eV off on average (13% of the gap). That passed our check. Against 9 measured levels in insulators, which are less surely assigned, HSE06 gave a value for 7, and was 0.54 eV off on average (8% of the insulator's calculated gap), mostly too low. That missed our marks, but beat predicting no change between like cases. Against 36 measured valence offsets at insulators, HSE06 was 0.73 eV off on average (36% of their size), mostly too low. That missed our marks, but beat predicting no change between like cases. HSE06's isotropic hyperfine couplings were a median of 22% from 9 measured ones. That missed our marks, but beat predicting no change between like cases. This stack's HSE06 barrier for holes from In₀.₅Ga₀.₅As into amorphous Al₂O₃, as a mean over its interfaces, is 1.17 eV (44%) over one laboratory's measurement. This stack's HSE06 barrier for electrons from the valence edge of In₀.₅Ga₀.₅As into amorphous Al₂O₃, as a mean over its interfaces, is 1.76 eV (52%) under the median of 2 laboratories' measurements. A 4×4 k-mesh moved r²SCAN's formation energies of seven defects by up to 0.03 eV (about 1%) in a stack on Si that is 12 Å wide, and a Si vacancy's by 0.18 eV (about 5%) in one of 11 Å. The search for forms had one round unless the method says two, and it can miss a lower one, above all in a glass. After one round, a harder search put some charge over 0.1 eV lower in r²SCAN in 18 of 70 random defects, by 0.55 eV on average (19% of those formation energies) and up to 1.3. After two, a third round did so in 8 of 50 others, by 0.47 eV on average (23% of those formation energies) and up to 1.0. A state with fewer than two unpaired electrons had our DFT code's light search for lower electronic states, and its standard one lowered none of 180 such states. In 139 defects, VASP's r²SCAN levels on the same structures differed by 0.02 eV on average (0.8% of the first layer's HSE06 gap).", "notes": ["In HSE06 these atoms have left their sites in the clean stack, by up to 1.8 Å: in charge 0, In248; in charge −1 and −2, In248 and O246. The energies and levels of such a charge include that rearrangement.", "In HSE06's charge −1 the stack has rebonded well beyond the defect, and an atom over 5 Å away has moved by over 1 Å. Its energy and levels include that rearrangement.", "A cell of twice the area moves HSE06's energy of charge −1 by -0.20 eV and −2 by -0.20 eV, so the values aren't converged to better than that.", "The defect may have further levels in its own layer's wider gap, since a charge whose orbital lies in the bands of In₀.₅Ga₀.₅As can't be kept on it here.", "A level within about 1 eV of an edge of amorphous Al₂O₃ may be that of a carrier which the glass traps by itself, beside the defect.", "At a level outside the gap of In₀.₅Ga₀.₅As, one of the two charges would in time give its carrier to those bands. It stays at the defect here, since this thin cell's gap is wider or its own atoms hold it."], "conventions": "Edges, levels and orbitals count from each functional's own valence edge of In₀.₅Ga₀.₅As, where that layer comes nearest to the defect. A formation energy has the Fermi level there, and exchanges atoms with tetragonal In and fcc Al. A solid element has its r²SCAN structure, a dense k-mesh, and no spin unless it's Cr, Mn, Fe, Co or Ni. A hybrid's energy for a metal is a doubtful zero, as the program often warned there of an unstable state, and its search lowered Co and Ni by 0.1 to 0.3 eV an atom. Atoms keep their numbers in the clean stack. The near atoms' places count from the defect's centre, with z across the layers. Each is at its periodic image nearest that, so a bond may cross the cell's edge. An IAO charge is an atom's charge in our DFT code's intrinsic atomic orbitals. A distortion includes any shift of whole layers against each other, which so small a cell can exaggerate.", "the_site_in_the_clean_stack_in_HSE06": {"atoms": [{"atom": "Al180", "bonds_angstrom": ["O 1.758", "O 1.778", "O 1.782", "O 1.818"], "bond_angles_degrees": [89.7, 101.2, 104.3, 109.6, 115.3, 131.5], "iao_charge": 1.36}]}, "band_edges_eV": {"HSE06": {"In₀.₅Ga₀.₅As": {"valence": 0.0, "conduction": 0.52}, "amorphous Al₂O₃": {"valence": -4.05, "conduction": 1.38}}, "HISS": {"In₀.₅Ga₀.₅As": {"valence": 0.0, "conduction": 0.84}, "amorphous Al₂O₃": {"valence": -4.66, "conduction": 1.85}}, "TASK": {"In₀.₅Ga₀.₅As": {"valence": 0.0, "conduction": 0.83}, "amorphous Al₂O₃": {"valence": -3.76, "conduction": 2.36}}, "r²SCAN": {"In₀.₅Ga₀.₅As": {"valence": 0.0, "conduction": 0.19}, "amorphous Al₂O₃": {"valence": -3.4, "conduction": 0.98}}, "G₀W₀ from HSE06, in the bulk crystal, on HSE06's scale, with no like correction to the defect's levels": {"known_error": "G₀W₀'s edges aren't shown to be better than the hybrids'. It has no vertex terms or vibrations, its gap of Si is 1.41 eV, or 26% over the 1.12 measured at room temperature, and a start from r²SCAN made seven crystals' gaps 6 to 15% narrower.", "In₀.₅Ga₀.₅As": {"valence": -0.53, "conduction": 0.14}}}, "lowest held charges as the Fermi level rises through the gap of In₀.₅Ga₀.₅As": {"HSE06": ["0", "−2"], "HISS": ["0", "−2"], "TASK": ["0", "−2"], "r²SCAN": ["0", "−2"]}, "charge_transition_levels": [{"charges": "0/−1", "eV": {"HSE06": 0.69, "HISS": 1.01, "TASK": 0.8, "r²SCAN": 0.41}, "against In₀.₅Ga₀.₅As": {"over the conduction edge": ["HSE06", "HISS", "r²SCAN"], "in the gap": ["TASK"]}, "in_HSE06": {"both_charges_can_be_the_lowest": false, "mass_weighted_distortion_angstrom_root_u": 14.5, "note": "The two charges differ in their bonds, so the distortion and any relaxation energy include that rebonding, which may have a barrier.", "from the edges of In₀.₅Ga₀.₅As, eV": {"over_valence": 0.69, "under_conduction": -0.17}, "from the edges of amorphous Al₂O₃, eV": {"over_valence": 4.74, "under_conduction": 0.7}, "eV in a cell of twice the area": 0.6}}, {"charges": "0/−2", "eV": {"HSE06": 0.41, "HISS": 0.62, "TASK": 0.4, "r²SCAN": 0.19}, "against In₀.₅Ga₀.₅As": {"in the gap": ["HSE06", "HISS", "TASK", "r²SCAN"]}, "in_HSE06": {"both_charges_can_be_the_lowest": true, "mass_weighted_distortion_angstrom_root_u": 18.0, "note": "The two charges differ in their bonds, so the distortion and any relaxation energy include that rebonding, which may have a barrier.", "from the edges of In₀.₅Ga₀.₅As, eV": {"over_valence": 0.41, "under_conduction": 0.11}, "from the edges of amorphous Al₂O₃, eV": {"over_valence": 4.46, "under_conduction": 0.97}, "eV in a cell of twice the area": 0.36}}, {"charges": "−1/−2", "eV": {"HSE06": 0.13, "HISS": 0.23, "TASK": 0.0, "r²SCAN": -0.03}, "against In₀.₅Ga₀.₅As": {"in the gap": ["HSE06", "HISS", "TASK"], "under the valence edge": ["r²SCAN"]}, "in_HSE06": {"both_charges_can_be_the_lowest": false, "mass_weighted_distortion_angstrom_root_u": 5.4, "note": "The two charges differ in their bonds, so the distortion and any relaxation energy include that rebonding, which may have a barrier.", "from the edges of In₀.₅Ga₀.₅As, eV": {"over_valence": 0.13, "under_conduction": 0.39}, "from the edges of amorphous Al₂O₃, eV": {"over_valence": 4.19, "under_conduction": 1.25}, "at the fixed atoms of charge −1": {"vertical_level_eV": 0.61, "relaxation_energy_eV": 0.48}, "at the fixed atoms of charge −2": {"vertical_level_eV": -0.22, "relaxation_energy_eV": 0.35}, "eV in a cell of twice the area": 0.13}}], "U = E(q+1) + E(q−1) − 2E(q), in eV, by q": {"−1": {"HSE06": -0.56, "HISS": -0.78, "TASK": -0.8, "r²SCAN": -0.44}}, "charge_states": [{"charge": "0", "formation_energy_eV": {"HSE06": 3.58, "HISS": 3.71, "r²SCAN": 3.56}, "in_HSE06": {"net_spin_moment_mu_B": 0, "atoms": [{"atom": "In248", "bonds_angstrom": {"O128": 2.055, "O246": 2.089, "O151": 2.304, "As103": 2.689, "As98": 2.97, "In95": 3.084}, "iao_charge": 0.96}, {"atom": "Ga96", "bonds_angstrom": {"As88": 2.418, "As104": 2.449, "As87": 2.453}, "bond_angles_degrees": [109.1, 117.6, 129.5], "iao_charge": 0.16, "iao_charge_in_the_clean_stack": 0.07}, {"atom": "As103", "bonds_angstrom": {"As100": 2.478, "Al171": 2.56, "In248": 2.689, "In95": 2.73}, "bond_angles_degrees": [62.9, 69.4, 97.8, 99.8, 116.1, 123.1], "iao_charge": -0.21, "iao_charge_in_the_clean_stack": -0.18}, {"atom": "Al184", "bonds_angstrom": {"O215": 1.719, "O187": 1.748, "O172": 1.777, "O221": 1.829}, "bond_angles_degrees": [88.4, 90.3, 96.4, 112.2, 128.6, 131.5], "iao_charge": 1.38, "iao_charge_in_the_clean_stack": 1.35}, {"atom": "O214", "bonds_angstrom": {"Al179": 1.801, "Al135": 1.832, "Al113": 1.881}, "bond_angles_degrees": [106.2, 117.7, 119.3], "iao_charge": -0.89, "iao_charge_in_the_clean_stack": -0.86}], "new_bonds_angstrom": {"In95–In248": 3.08, "As98–In248": 2.97, "As103–In248": 2.69, "O128–In248": 2.05, "Al138–O154": 1.98, "O151–In248": 2.3, "O219–Al236": 2.23, "O246–In248": 2.09}, "broken_bonds_angstrom": {"Ga96–As103": 3.51, "Al184–O214": 2.65}, "largest_move_of_a_host_atom_angstrom": {"within 5 Å": 0.58, "beyond": 0.43}, "included_correction_for_periodic_images_eV": -0.08, "near_atoms_angstrom": {"In248": [0.0, 0.0, 0.0], "O128": [-1.46, -0.93, 1.11], "O246": [2.03, -0.08, 0.47], "O151": [0.41, 1.49, 1.71], "As103": [1.07, 1.86, -1.63], "Al171": [1.94, 1.77, 0.78], "As98": [-0.51, -2.48, -1.55], "In95": [0.37, -0.37, -3.04], "Al135": [-2.21, -2.21, 0.11], "Al200": [-2.99, -0.25, 1.75], "O170": [-2.42, 1.41, 2.16], "Al119": [-0.84, 2.14, 2.74], "O148": [0.99, -3.25, 1.5], "Al114": [3.7, -0.32, 0.77], "As100": [-0.7, 3.58, -1.37], "O154": [1.37, -1.01, 3.71], "O153": [-3.79, -1.49, 0.46], "Al179": [-0.58, -4.12, 1.57], "O214": [-2.28, -3.68, 1.21], "O215": [-3.07, -1.3, 3.24], "O172": [-0.7, -3.37, 3.27], "Al184": [-2.32, -2.78, 3.69], "Ga96": [4.06, 2.78, -3.19], "Al113": [-3.48, -5.07, 0.8], "As87": [2.3, 4.11, -4.25], "O221": [-1.8, -2.77, 5.45], "O187": [-3.79, -3.62, 4.12], "As104": [5.62, 3.39, -1.4], "As88": [5.01, 0.95, -4.47]}}, "change of HSE06's formation energy in a cell of twice the area, eV": -0.11, "higher_forms_without_the_electronic_search": {"r²SCAN": [{"eV_higher": 0.26, "net_spin_moment_mu_B": 0, "new_bonds_angstrom": {"In95–In248": 3.19, "As98–In248": 2.97, "As103–In248": 2.61, "Al118–O183": 2.01, "Al119–O228": 2.19, "O128–In248": 2.03, "Al138–O154": 1.96, "O151–In248": 2.25, "Al157–O246": 1.94, "O167–Al173": 2.07, "O219–Al236": 2.1}, "broken_bonds_angstrom": {"Ga96–As103": 3.66, "Al171–O191": 3.47, "Al184–O214": 2.71}}, {"eV_higher": 0.36, "net_spin_moment_mu_B": 0, "new_bonds_angstrom": {"O128–In248": 2.0, "O151–In248": 2.17, "O154–In248": 2.22, "O246–In248": 1.99}}, {"eV_higher": 0.45, "net_spin_moment_mu_B": 0, "new_bonds_angstrom": {"As98–In248": 2.94, "O128–In248": 2.04, "O151–In248": 2.24, "O154–In248": 2.26, "O246–In248": 2.07}, "broken_bonds_angstrom": {"Al171–O191": 3.15, "Al184–O214": 2.52}}]}}, {"charge": "−1", "formation_energy_eV": {"HSE06": 4.27, "HISS": 4.72, "r²SCAN": 3.97}, "in_HSE06": {"net_spin_moment_mu_B": 1, "atoms": [{"atom": "In248", "bonds_angstrom": {"O128": 2.08, "O151": 2.398, "As98": 2.937, "In95": 3.257}, "bond_angles_degrees": [51.7, 78.9, 84.2, 114.3, 118.8, 152.0], "iao_charge": 0.71}, {"atom": "Al171", "bonds_angstrom": {"O151": 1.718, "O145": 1.74, "O246": 1.747, "As103": 2.492}, "bond_angles_degrees": [97.8, 99.0, 111.5, 112.5, 115.1, 121.6], "iao_charge": 1.08, "iao_charge_in_the_clean_stack": 1.11}, {"atom": "O191", "bonds_angstrom": {"Al114": 1.701, "Al210": 1.706}, "bond_angles_degrees": [115.5], "iao_charge": -0.95, "iao_charge_in_the_clean_stack": -0.89}, {"atom": "Al184", "bonds_angstrom": {"O215": 1.717, "O187": 1.751, "O172": 1.781, "O221": 1.838}, "bond_angles_degrees": [88.4, 89.8, 95.9, 109.8, 130.7, 130.7], "iao_charge": 1.38, "iao_charge_in_the_clean_stack": 1.35}, {"atom": "O214", "bonds_angstrom": {"Al179": 1.805, "Al135": 1.835, "Al113": 1.864}, "bond_angles_degrees": [105.4, 117.5, 118.7], "iao_charge": -0.89, "iao_charge_in_the_clean_stack": -0.86}], "new_bonds_angstrom": {"In95–In248": 3.26, "As98–In248": 2.94, "Al118–O183": 2.0, "O128–In248": 2.08, "Al138–O154": 1.96, "O151–In248": 2.4, "Al157–O246": 1.93, "O167–Al173": 2.08, "O219–Al236": 2.19}, "broken_bonds_angstrom": {"Al171–O191": 3.49, "Al184–O214": 2.62}, "largest_move_of_a_host_atom_angstrom": {"within 5 Å": 1.59, "beyond": 1.23}, "hirshfeld_spins": {"In248": 0.34, "As103": 0.1, "As98": 0.08}, "hyperfine_couplings_MHz": [{"atom": "In248", "isotope": "In-115", "isotropic": 7490.1, "principal_values": [7440.2, 7446.1, 7584.0]}, {"atom": "As98", "isotope": "As-75", "isotropic": 31.1, "principal_values": [-2.6, 2.1, 93.8]}, {"atom": "As103", "isotope": "As-75", "isotropic": 4.8, "principal_values": [-36.2, -35.6, 86.2]}, {"atom": "Ga90", "isotope": "Ga-69", "isotropic": 11.9, "principal_values": [-7.6, -6.1, 49.4]}], "localised_orbitals": [{"eV": 0.48, "spin": "down", "filling": 0.0, "share_on_the_near_atoms": 0.65, "largest_shares": {"In248": 0.3, "As103": 0.09, "As98": 0.08, "Ga90": 0.05}}], "included_correction_for_periodic_images_eV": 0.03, "near_atoms_angstrom": {"In248": [0.27, -0.5, 0.38], "O128": [-1.6, -0.97, 1.16], "O151": [-0.03, 1.56, 1.57], "Al171": [1.49, 1.93, 0.85], "As103": [1.44, 1.74, -1.63], "In95": [0.39, -0.43, -2.87], "As98": [-0.64, -2.55, -1.52], "O246": [2.48, 0.74, 1.67], "Al135": [-2.35, -2.19, 0.12], "Al200": [-3.11, -0.26, 1.79], "O170": [-2.59, 1.4, 2.2], "O148": [0.98, -3.24, 1.47], "As100": [-0.49, 3.42, -1.39], "Al119": [-1.11, 2.25, 2.75], "O154": [1.3, -1.03, 3.61], "Al114": [3.91, -0.09, 0.9], "O145": [1.85, 3.63, 0.96], "O153": [-3.93, -1.48, 0.49], "Al179": [-0.62, -4.07, 1.5], "O214": [-2.36, -3.67, 1.21], "O215": [-3.13, -1.32, 3.29], "O172": [-0.72, -3.39, 3.23], "O191": [4.92, 1.28, 0.89], "Al184": [-2.34, -2.79, 3.67], "Al210": [5.05, 2.11, 2.37], "Al113": [-3.51, -5.08, 0.79], "O221": [-1.8, -2.77, 5.43], "O187": [-3.79, -3.66, 4.13]}}, "change of HSE06's formation energy in a cell of twice the area, eV": -0.2, "higher_forms_without_the_electronic_search": {"HSE06": [{"eV_higher": 0.08, "net_spin_moment_mu_B": 1, "new_bonds_angstrom": {"In95–In248": 3.01, "O128–In248": 2.12, "Al138–O154": 1.96, "O151–In248": 2.24, "O246–In248": 2.17}}], "r²SCAN": [{"eV_higher": 0.09, "net_spin_moment_mu_B": 1, "new_bonds_angstrom": {"In95–In248": 3.0, "O128–In248": 2.13, "Al138–O154": 1.97, "O151–In248": 2.25, "O246–In248": 2.17}}, {"eV_higher": 0.14, "net_spin_moment_mu_B": 1, "new_bonds_angstrom": {"Al118–O183": 2.28, "O128–In248": 2.09, "O151–In248": 2.26, "O154–In248": 2.31, "Al157–O246": 1.95}, "broken_bonds_angstrom": {"Al171–O191": 3.56}}]}}, {"charge": "−2", "formation_energy_eV": {"HSE06": 4.4, "HISS": 4.95, "r²SCAN": 3.94}, "in_HSE06": {"net_spin_moment_mu_B": 0, "atoms": [{"atom": "In248", "bonds_angstrom": {"O128": 2.187, "Al171": 2.871, "As98": 3.009}, "bond_angles_degrees": [76.9, 111.6, 140.4], "iao_charge": 0.48}, {"atom": "Al171", "bonds_angstrom": {"O151": 1.693, "O246": 1.75, "O145": 1.761, "As103": 2.503, "In248": 2.871}, "iao_charge": 1.06, "iao_charge_in_the_clean_stack": 1.11}, {"atom": "O191", "bonds_angstrom": {"Al114": 1.706, "Al210": 1.71}, "bond_angles_degrees": [113.8], "iao_charge": -0.95, "iao_charge_in_the_clean_stack": -0.89}, {"atom": "Al184", "bonds_angstrom": {"O215": 1.715, "O187": 1.753, "O172": 1.783, "O221": 1.853}, "bond_angles_degrees": [87.6, 89.2, 96.0, 107.8, 130.2, 132.0], "iao_charge": 1.38, "iao_charge_in_the_clean_stack": 1.35}, {"atom": "O214", "bonds_angstrom": {"Al179": 1.803, "Al135": 1.858, "Al113": 1.869}, "bond_angles_degrees": [105.2, 117.3, 118.2], "iao_charge": -0.89, "iao_charge_in_the_clean_stack": -0.86}], "new_bonds_angstrom": {"As98–In248": 3.01, "Al118–O183": 2.0, "O128–In248": 2.19, "Al138–O154": 1.94, "Al157–O246": 1.88, "O167–Al173": 2.1, "Al171–In248": 2.87}, "broken_bonds_angstrom": {"Al171–O191": 3.57, "Al184–O214": 2.57}, "largest_move_of_a_host_atom_angstrom": {"within 5 Å": 1.78, "beyond": 0.37}, "localised_orbitals": [{"eV": -0.13, "spin": "both", "filling": 1.0, "share_on_the_near_atoms": 0.52, "largest_shares": {"In248": 0.22, "As97": 0.09, "As98": 0.08, "As103": 0.07}}], "included_correction_for_periodic_images_eV": 0.26, "near_atoms_angstrom": {"In248": [0.53, -0.79, 0.51], "O128": [-1.53, -1.01, 1.19], "O151": [-0.01, 1.61, 1.61], "Al171": [1.48, 1.9, 0.85], "As103": [1.47, 1.76, -1.65], "In95": [0.36, -0.41, -2.79], "As98": [-0.69, -2.57, -1.58], "Al135": [-2.3, -2.19, 0.14], "O246": [2.56, 0.88, 1.76], "Al200": [-3.03, -0.28, 1.81], "O170": [-2.56, 1.4, 2.22], "Al119": [-1.08, 2.26, 2.77], "As100": [-0.47, 3.42, -1.43], "O148": [0.99, -3.32, 1.51], "Al114": [3.87, -0.08, 0.9], "O154": [1.32, -1.04, 3.62], "O145": [1.85, 3.62, 0.92], "O153": [-3.89, -1.48, 0.5], "Al179": [-0.62, -4.12, 1.53], "O214": [-2.35, -3.69, 1.24], "O215": [-3.11, -1.33, 3.31], "O172": [-0.7, -3.42, 3.26], "Al184": [-2.33, -2.81, 3.65], "O191": [4.98, 1.22, 0.88], "Al210": [5.06, 2.08, 2.36], "Al113": [-3.52, -5.08, 0.78], "O221": [-1.8, -2.78, 5.43], "O187": [-3.78, -3.68, 4.13]}}, "change of HSE06's formation energy in a cell of twice the area, eV": -0.2, "higher_forms_without_the_electronic_search": {"HSE06": [{"eV_higher": 0.06, "net_spin_moment_mu_B": 0, "new_bonds_angstrom": {"As98–Al179": 2.6, "Al118–O183": 2.0, "O128–In248": 2.15, "Al138–O154": 1.94, "Al157–O246": 1.89, "O167–Al173": 2.12, "O204–Al216": 2.19, "O219–Al236": 2.02}, "broken_bonds_angstrom": {"Al171–O191": 3.56, "O172–Al179": 3.03, "Al184–O214": 2.85}}], "r²SCAN": [{"eV_higher": 0.08, "net_spin_moment_mu_B": 0, "new_bonds_angstrom": {"As98–Al179": 2.59, "Al118–O183": 2.02, "O128–In248": 2.15, "Al138–O154": 1.96, "Al157–O246": 1.89, "O167–Al173": 2.13, "O204–Al216": 2.21, "O219–Al236": 2.01}, "broken_bonds_angstrom": {"Al171–O191": 3.57, "O172–Al179": 3.0, "Al184–O214": 2.81}}, {"eV_higher": 0.61, "net_spin_moment_mu_B": 0, "new_bonds_angstrom": {"In95–In248": 2.99, "O128–In248": 2.23, "Al138–O154": 1.95, "O151–In248": 2.28}}]}}], "to_add_to_HSE06's_formation_energies_eV": {"with Al from amorphous Al₂O₃ that is in equilibrium with the element O": -7.49}, "agreement_of_the_functionals": {"formation_energies_of_one_sign": "3 of 3"}, "run_times": ["r²SCAN relaxation in our DFT code, 18 runs (247 atoms): 162 to 2,985 s each on 16 vCPUs (AMD EPYC, AMD EPYC 9755, Intel Xeon, Intel Xeon 6975P-C).", "search of the defect's forms with the learned potential PET-MAD, 2 runs (247 atoms): 450 to 483 s each on 16 vCPUs (AMD EPYC).", "r²SCAN single point with a search for lower states in our DFT code, 4 runs (247 atoms): 108 to 761 s each on 32 vCPUs (AMD EPYC, Intel Xeon).", "r²SCAN rough single points on the proposed forms in our DFT code, 8 runs (247 atoms): 51 to 289 s each on 16 vCPUs (AMD EPYC, AMD EPYC 9755, Intel Xeon).", "relaxations with a learned potential, and not DFT, 6 runs (247 atoms): 8 to 19 s each on one shared H100.", "HSE06 relaxation in our DFT code, 6 runs (247 atoms): 280 to 918 s each on 32 vCPUs (AMD EPYC, AMD EPYC 9755, Intel Xeon).", "HSE06 single point with a search for lower states in our DFT code (247 atoms): 54 s on one H200.", "HSE06 single point with a search for lower states in our DFT code, 5 runs (247 atoms): 55 to 131 s each on one H100.", "HISS single point with a search for lower states in our DFT code, 3 runs (247 atoms): 67 to 99 s each on one H100.", "HISS single point with a search for lower states in our DFT code (247 atoms): 81 s on one H200.", "TASK single point with a search for lower states in our DFT code, 3 runs (247 atoms): 16 to 24 s each on one H100.", "TASK single point with a search for lower states in our DFT code (247 atoms): 102 s on 32 vCPUs (AMD EPYC).", "HSE06 single point with a search for lower states in our DFT code (247 atoms): 1,781 s on 60 vCPUs (AMD EPYC).", "r²SCAN relaxation in our DFT code (247 atoms): 33 s on one H100.", "HSE06 relaxation in our DFT code (494 atoms): 60 s on one H200.", "HSE06 relaxation in our DFT code, 3 runs (494 atoms): 65 to 166 s each on one H100."]}